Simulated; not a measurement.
{"formula": "InSb2Se", "space_group": "Pm", "property": "band gap", "method": {"name": "HSE06, without phonons or spin–orbit coupling, but for the values that name the coupling", "program": "dft", "known_error": "In our tests HSE06 closed several narrow gaps, of up to 0.3 eV, and an optical one of 0.75 eV. A zero can also be false where the real crystal has a lower symmetry."}, "notes": ["The calculation keeps the crystal's symmetry, so it could miss a gap that needs orbitals or charges to order, or atoms to pair."], "values": {"band_gap_eV": 0.0, "band_gap_with_spin_orbit_eV": 0.0}, "structure": {"cell": {"a": 5.995, "b": 4.117, "c": 9.277, "beta": 95.34}, "sites": [["In", "1a", 0, 0, 0], ["In", "1b", 0.4746, 0.5, 0.7885], ["Sb", "1a", 0.0238, 0, 0.5107], ["Sb", "1a", 0.5051, 0, 0.0523], ["Sb", "1b", 0.0371, 0.5, 0.292], ["Sb", "1b", 0.5378, 0.5, 0.2707], ["Se", "1a", 0.4559, 0, 0.586], ["Se", "1b", 0.9679, 0.5, 0.8063]], "relaxed_in": "r²SCAN+rVV10", "starting_structure": "a calculated one from the Alexandria database"}, "ground_state": {"method": "r²SCAN+rVV10", "program": "dft", "energy_above_hull_meV_per_atom": 91, "band_gap_eV": 0.0, "band_gap_with_spin_orbit_eV": 0.0, "magnetic_order": "none"}, "notes_on_the_results": {"notes": ["When HSE06 is made self-consistent with spin–orbit coupling, there is still no gap."]}, "run_times": {"this_property": ["HSE06 single point with band energies (8 atoms, 72 k-points, bands at 7 k-points): 55 s on 16 vCPUs (Intel Xeon).", "r²SCAN+SOC single point with band energies (8 atoms, 120 k-points, with a search for the band edges over many further k-points): 63 s on 16 vCPUs (Intel Xeon).", "HSE06+SOC single point with band energies (8 atoms, 72 k-points, bands at 5 k-points): 4.6 min on 32 vCPUs (Intel Xeon).", "r²SCAN single point (8 atoms, 48 k-points): 12 s on 4 vCPUs (Intel Xeon).", "r²SCAN single point (8 atoms, 384 k-points): 17 s on 16 vCPUs (Intel Xeon).", "r²SCAN single point with band energies (8 atoms, 200 k-points, bands at 288 k-points): 31 s on 16 vCPUs (AMD EPYC).", "Together these used 3.2 vCPU-hours."]}}